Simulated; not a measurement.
{"series": "S between two crystals of Mo(110)", "what_changes": "its amount", "about": "These values are gathered from the members' own records, and the series may have further members that aren't given here. A pair of members is compared in the methods that have both. The methods disagree on it if two put it in opposite orders, each by more than any stated margin, and it's otherwise too close to tell if one is within that margin. Signs are counted likewise. A percentage is null where the mean size is within the margin. Agreement between methods doesn't show that they're right.", "quantities": [{"quantity": "the specific resistance at 300 K, in fΩ m²", "methods_and_checks": ["Landauer transmission at zero bias between perfect leads, by plane-wave DFT, with every method on one structure. The value is 1/G − (1/G₁ + 1/G₂)/2, where G₁ and G₂ are the ballistic conductances of the two leads alone. A join with foreign atoms is in the lowest form that was found with the conductors' faces free to rearrange, and not as a process would leave it. Leads of one conductor are aligned or twinned, so their clean join has no ordinary grain boundary and little or no resistance, whereas two conductors' has its own. Its values can differ twofold between nearly tied forms, or between repeats. This method missed its lab check. On sharp joins of 27 pairs of elemental metals, the main method differed from the resistances measured in cold, mostly sputtered multilayers by a factor of 1.8 on average, with 16 too high, and several off by over threefold. A magnet counted by a quarter of the sum of its two spins' resistances. Without the 4 pairs that mix most in those samples the mean factor was 1.6. Where two pairs' measurements differ by over 75%, it ordered them rightly 83% of the time. Through a layer of h-BN it was many orders of magnitude under the one measurement, whose transferred sheet may not have been in clean contact. We found no usable measurement for a conducting liner, a residue or a compound's join."], "members": [{"member": "about 3 S atoms per nm²", "note": "It has 3.6 per nm². From the bottom up, the repeat's layers of atoms around the S are 8 Mo / 6 Mo + 2 S / 8 Mo, with 2.2 and 2.2 Å between their mean heights. The plane there that the fewest bonds between the leads' atoms cross has 80% as many as in the lower crystal, counting a bond as fading from 2.81 to 3.14 Å. Other forms, in r²SCAN: 0.411 (0.05 J/m² higher) and 0.619 (0.11 J/m² higher).", "r²SCAN": 0.655, "PBEsol": 0.619, "LAK": 0.696}, {"member": "about 7.5 S atoms per nm²", "note": "It has 7.1 per nm². From the bottom up, the repeat's layers of atoms around the S are 8 Mo / 8 Mo / 4 Mo + 4 S (over 0.6 Å) / 8 Mo / 8 Mo, with 2.2, 2.2, 2.2 and 2.2 Å between their mean heights. The plane there that the fewest bonds between the leads' atoms cross has 49% as many as in the lower crystal, counting a bond as fading from 2.81 to 3.14 Å. Other forms, in r²SCAN: 0.927 (0.01 J/m² higher) and 0.979 (0.07 J/m² higher).", "r²SCAN": 0.923, "PBEsol": 0.874, "LAK": 0.988}, {"member": "about 12 S atoms per nm²", "note": "It has 12.5 per nm². From the bottom up, the repeat's layers of atoms around the S are 8 Mo / 8 Mo / 4 S / 2 S / 7 Mo + 1 S / 8 Mo / 8 Mo, with 2.2, 1.8, 0.7, 1.7, 2.1 and 2.2 Å between their mean heights. One plane there is crossed by no bond of under 3.14 Å between the leads' atoms. Other forms, in r²SCAN: 1.86 (0.05 J/m² higher) and 1.98 (0.09 J/m² higher).", "r²SCAN": 2.14, "PBEsol": 1.91, "LAK": 2.41}], "agreement": {"margin": 0.02, "all methods": {"on_each_member's_sign": {"agree": 3, "disagree": 0}, "on_each_pair's_order": {"agree": 3, "disagree": 0}}, "PBEsol against r²SCAN": {"on_each_member's_sign": {"agree": 3, "disagree": 0}, "on_each_pair's_order": {"agree": 3, "disagree": 0}, "mean_difference": -0.105, "mean_absolute_difference_as_percent_of_the_mean_size": 8.5, "mean_absolute_difference_in_changes_between_members_as_percent_of_their_mean_size": 13.1}, "LAK against r²SCAN": {"on_each_member's_sign": {"agree": 3, "disagree": 0}, "on_each_pair's_order": {"agree": 3, "disagree": 0}, "mean_difference": 0.125, "mean_absolute_difference_as_percent_of_the_mean_size": 10.1, "mean_absolute_difference_in_changes_between_members_as_percent_of_their_mean_size": 15.4}}}, {"quantity": "the least work of separation that was found, with the foreign atoms free to take either face, in J/m²", "methods_and_checks": ["Plane-wave DFT, at 0 K, with the other methods as single points. A join with foreign atoms is in the lowest form that was found with the conductors' faces free to rearrange, and not as a process would leave it. Leads of one conductor are aligned or twinned, so their clean join has no ordinary grain boundary and little or no resistance, whereas two conductors' has its own. Its values can differ twofold between nearly tied forms, or between repeats. The work of separation is the least that was found for a cut at the join, with the foreign atoms free to take any place on either face, so a fast crack may need more. The leads' atoms only relax after each such move, though that can rebuild a face. None comes from or goes to the bulk on parting, so the faces keep any vacancies of the join. Works of adhesion missed our lab check, on 12 similar pairs, nearly all with Cu. Clean cells at 0 K differed from the measurements, most of which were made hot, by 99% of their size on average (10 too high)."], "members": [{"member": "about 3 S atoms per nm²", "note": "It has 3.6 per nm². From the bottom up, the repeat's layers of atoms around the S are 8 Mo / 6 Mo + 2 S / 8 Mo, with 2.2 and 2.2 Å between their mean heights. The plane there that the fewest bonds between the leads' atoms cross has 80% as many as in the lower crystal, counting a bond as fading from 2.81 to 3.14 Å.", "r²SCAN": 4.33, "PBEsol": 4.79, "RPBE": 3.65}, {"member": "about 7.5 S atoms per nm²", "note": "It has 7.1 per nm². From the bottom up, the repeat's layers of atoms around the S are 8 Mo / 8 Mo / 4 Mo + 4 S (over 0.6 Å) / 8 Mo / 8 Mo, with 2.2, 2.2, 2.2 and 2.2 Å between their mean heights. The plane there that the fewest bonds between the leads' atoms cross has 49% as many as in the lower crystal, counting a bond as fading from 2.81 to 3.14 Å. On parting, 2 Mo of the leads moved by over 1 Å (up to 2.0), and the work includes whatever that rebuilding gains.", "r²SCAN": 2.84, "PBEsol": 3.36, "RPBE": 2.23}, {"member": "about 12 S atoms per nm²", "note": "It has 12.5 per nm². From the bottom up, the repeat's layers of atoms around the S are 8 Mo / 8 Mo / 4 S / 2 S / 7 Mo + 1 S / 8 Mo / 8 Mo, with 2.2, 1.8, 0.7, 1.7, 2.1 and 2.2 Å between their mean heights. One plane there is crossed by no bond of under 3.14 Å between the leads' atoms. A small or negative work, as in RPBE, is unsure, since these methods have no long-range dispersion and only r²SCAN relaxed the gap.", "r²SCAN": 0.61, "PBEsol": 0.98, "RPBE": 0.11}], "agreement": {"margin": 0.05, "all methods": {"on_each_member's_sign": {"agree": 3, "disagree": 0}, "on_each_pair's_order": {"agree": 3, "disagree": 0}}, "PBEsol against r²SCAN": {"on_each_member's_sign": {"agree": 3, "disagree": 0}, "on_each_pair's_order": {"agree": 3, "disagree": 0}, "mean_difference": 0.45, "mean_absolute_difference_as_percent_of_the_mean_size": 17.4, "mean_absolute_difference_in_changes_between_members_as_percent_of_their_mean_size": 4.0}, "RPBE against r²SCAN": {"on_each_member's_sign": {"agree": 3, "disagree": 0}, "on_each_pair's_order": {"agree": 3, "disagree": 0}, "mean_difference": -0.597, "mean_absolute_difference_as_percent_of_the_mean_size": 23.0, "mean_absolute_difference_in_changes_between_members_as_percent_of_their_mean_size": 4.8}}}]}